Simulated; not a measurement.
{"formula": "RhSb2", "space_group": "P2_1/c", "property": "point defect", "of": {"defect": "Sb vacancy", "site": ["Sb", "4e", 0.349, 0.6357, 0.1274]}, "method": {"name": "r²SCAN supercell at one k-point, searched from several starting structures in PBEsol, corrected for its size, and set against HSE06's band edges", "program": "VASP 6.6.1, with our DFT code for the band edges and the permittivity, and pydefect 0.10.1 for the correction", "known_error": "This sort of defect wasn't checked systematically, but donors' levels deeper than 0.1 eV were 0.4 eV from measured ones on average, and anion vacancies' 0.6 eV; formation energies were 0.5 eV off for Schottky and Frenkel pairs, nearly all in halides, and a like calculation of neutral oxygen vacancies was 0.8 eV off; those tests had no host whose gap r²SCAN closes."}, "notes": ["This method has missed carriers that trap themselves on low-spin Co in its oxides, so it may miss one on Rh here, and a level near a band edge may in truth be deeper."], "caution": "Some of these results are doubtful; see the notes after them.", "values": {"host_band_gap_eV": 0.12, "stable_charges": [0, -1], "further_charges_may_be_stable": true, "transition_levels": [{"charges": "0/-1", "above_valence_band_eV": 0.01, "below_conduction_band_eV": 0.1, "kind": "probably a shallow acceptor"}], "formation_energy_with_fermi_level_at_valence_band_top_eV": {"0": 2.4, "-1": 2.41, "-2": 2.75, "-3": 3.18}, "formation_energy_with_fermi_level_in_mid_gap_eV": 2.35, "growth_for_these_energies": {"favours_the_defect": "most", "chemical_potentials_from_elements_at_0_K_eV": {"Sb": -0.47}, "in_equilibrium_with": ["solid RhSb from the Materials Project"]}, "opposite_growth": {"chemical_potentials_from_elements_at_0_K_eV": {"Sb": -0.26}, "in_equilibrium_with": ["solid RhSb₃ from the Materials Project"], "adds_to_formation_energy_eV": 0.21}, "unpaired_electrons": {"0": 1, "-1": 0}}, "structure": {"cell": {"a": 6.661, "b": 6.606, "c": 6.738, "beta": 116.21}, "sites": [["Rh", "4e", 0.2288, -0.0001, 0.2133], ["Sb", "4e", 0.1552, 0.1378, 0.8252], ["Sb", "4e", 0.349, 0.6357, 0.1274]], "relaxed_in": "r²SCAN", "starting_structure": "a measured one from the Crystallography Open Database"}, "ground_state": {"method": "r²SCAN", "program": "our DFT code", "energy_above_hull_meV_per_atom": 0, "magnetic_order": "none"}, "notes_on_the_results": {"notes": ["Charges from +3 to −3 were calculated, in a supercell of 48 atoms whose images lie 9.7 Å apart. There, at one mean-value k-point, away from Γ, VASP relaxed 20 defect structures with PBEsol, and then, with r²SCAN, the best at each charge that the defect held. A relaxation stops, often at its first step in the second functional, once it is predicted to gain under 4 meV more in the first or 8 meV in the second, and that gain is counted. One that runs out of steps may have up to 50 meV left. The size correction (after Kumagai and Oba) uses a static permittivity of 32 to 35 by axis, from our DFT code's perturbation theory with r²SCAN. That functional gives this crystal a direct gap of only 0.18 eV, so the permittivity is a rough one, from a coarse k-mesh that avoids the points of high symmetry. Of two sites it is on the one that is lowest at a charge of +1, by 0.08 eV in PBEsol. Its other charges were started only there, and on another site its levels may differ.", "Aligned by the mean electrostatic potential, HSE06's valence-band top lies 0.16 eV below r²SCAN's, and its conduction-band bottom 0.11 eV below r²SCAN's, whose gap is 0.07 eV with the supercell's settings. Spin–orbit coupling is left out, and may narrow that gap by up to a few tenths of an eV. Unless it is said below, a deep level stays put while those edges move, so its depth changes by that edge's shift.", "At a charge of 0 the hole has a wide orbital made of the band's own states, so that hole's energy is counted from the valence-band top, and moves with it from r²SCAN to HSE06.", "At a charge of 0, with one unpaired electron and 41% of the atoms' spin on two Rh, its 3 nearest Rh (at first 2.69 Å away) move about 0.1 Å outwards, and its nearest Sb (at first 2.87 Å away) moves about 0.25 Å inwards. At a charge of −1, its 3 nearest Rh (at first 2.69 Å away) move about 0.1 Å outwards, and its nearest Sb (at first 2.87 Å away) moves about 0.3 Å inwards.", "The charge +1 would be stable if its energy weren't taken to move with the valence-band top from r²SCAN to HSE06. In our runs HSE06 gave about two thirds of such defects a positive charge, so any level near that band may be wrong, and +1 may be stable.", "With the Fermi level at the valence-band top, the formation energy is 2.50 eV at a charge of +1. By these runs that charge is never stable, and in a larger cell the defect may not keep it.", "The level (0/−1) is probably shallow, since nearly all of its depth is the correction for the cell's size. At a charge of −2 and −3, where it isn't stable, the last carriers may be the band's own, which only so small a cell holds near the defect. The level (0/−1) lies so near the conduction-band bottom that the charge −1 may not be stable.", "The remaining notes are on the crystal's structure and ground state.", "In r²SCAN, a gap as narrow as this crystal's is often half the real one, or less."]}, "run_times": {"this_property": ["Our DFT code, r²SCAN single point, 2 runs (12 atoms): 11 s (32 k-points) and 26 s (144 k-points) on 4 vCPUs (AMD EPYC).", "Our DFT code, r²SCAN single point with band energies, 2 runs (12 atoms, 96 k-points): 9 s (bands at 56 k-points) and 18 s (bands at 155 k-points) on 16 vCPUs (AMD EPYC).", "Our DFT code, r²SCAN single point with band energies, 3 runs (12 atoms): from 13 s (72 k-points, bands at 4 k-points) to 20 s (96 k-points, bands at 20 k-points) on 4 vCPUs (AMD EPYC), summing to 51 s.", "Our DFT code, HSE06 single point with band energies, 3 runs (12 atoms, 64 k-points): from 4.1 min (bands at 5 k-points) to 5.5 min (bands at 7 k-points) on 16 vCPUs (AMD EPYC), summing to 14 min.", "Our DFT code, r²SCAN DFPT permittivity and Born charges with their ground state (12 atoms, 36 k-points): 4.1 min on 16 vCPUs (AMD EPYC).", "Our DFT code, r²SCAN DFPT Γ-point phonons with their ground state (12 atoms, 36 k-points): 15 min on 16 vCPUs (AMD EPYC).", "pydefect, finite-size charge corrections, 23 runs: 2 to 3 s each on 4 vCPUs, summing to 54 s.", "Its runs, timed or not, include those on the perfect crystal, and any on an element, but not those behind its hull of competing phases."]}}